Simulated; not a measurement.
{"formula": "YMg2SnN", "space_group": "P4/mmm", "property": "electric field gradients and quadrupole couplings", "method": {"name": "r²SCAN", "program": "dft", "known_error": "In our tests on 74 crystals, 83 quadrupole couplings of various elements lay typically 10% from the measured ones, and within 25% four times in five, though small ones can be far off."}, "notes": ["The gradients are for atoms at rest. Vzz is the tensor's principal value of largest size. A coupling is the size of eQVzz/h, for the isotope's tabulated quadrupole moment Q (Stone, IAEA, INDC(NDS)-0833, 2021).", "Spin–orbit coupling is left out, which can move the gradients at and beside Sn. In our tests it moved some heavy elements' by next to nothing, and Bi's in Bi₂Se₃ by over half."], "caution": "Some of these results are doubtful; see the notes after them.", "structure": {"cell": {"a": 4.414, "c": 4.745}, "sites": [["Y", "1a", 0, 0, 0], ["Mg", "2e", 0, 0.5, 0.5], ["Sn", "1c", 0.5, 0.5, 0], ["N", "1b", 0, 0, 0.5]], "relaxed_in": "r²SCAN", "starting_structure": "a calculated one from the Alexandria database"}, "values": {"sites": {"Y": {"Vzz_1e21_V_per_m2": -16.4, "asymmetry": 0.0}, "Mg": {"Vzz_1e21_V_per_m2": -3.03, "asymmetry": 0.35, "isotope": "25Mg", "quadrupole_coupling_size_MHz": 14.6, "highest_NQR_line_MHz": 4.27}, "Sn": {"Vzz_1e21_V_per_m2": 8.54, "asymmetry": 0.0}, "N": {"Vzz_1e21_V_per_m2": -4.16, "asymmetry": 0.0, "Vzz_axis": "along c (towards a neighbouring Y)", "isotope": "14N", "quadrupole_coupling_size_MHz": 2.06, "highest_NQR_line_MHz": 1.54}}}, "ground_state": {"method": "r²SCAN", "program": "dft", "energy_above_hull_meV_per_atom": 46, "magnetic_order": "none"}, "notes_on_the_results": {"notes": ["By Löwdin's projections, N's p orbital along the axis of Vzz holds 1.62 electrons, and the two across it 1.55 each on average. These counts move charge from anions to cations, so they compare only between sites with like neighbours, and to about 0.03 electron. In our tests an imbalance of under 0.2 electron followed the gradient poorly.", "At Y, Mg and Sn, a coarser mesh of k-points may change the gradient by up to a quarter, or by 0.04 × 10²¹ V/m² where it is small.", "The remaining notes are on the crystal's structure and ground state.", "The ground state's bands, in r²SCAN, touch or overlap only slightly, and that functional can close a real gap."]}, "run_times": {"this_property": ["r²SCAN single point with electric field gradients, 2 runs (5 atoms): 16 s (2,016 k-points) and 22 s (4,056 k-points) on 4 vCPUs (AMD EPYC).", "r²SCAN single point (5 atoms, 896 k-points): 9 s on 4 vCPUs (AMD EPYC).", "Together these used 3.1 vCPU-minutes."]}}